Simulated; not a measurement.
{"formula": "PbSO4", "space_group": "Pnma", "property": "relaxed structure and ground state", "method": {"name": "revPBE+D3", "program": "dft", "in_general": "The crystal is relaxed with density functional theory in a plane-wave PAW code, using revPBE+D3, with spin. That is revPBE, a GGA functional, with the D3(BJ) correction for dispersion forces. DFT starts from a learned potential's guess (PET-MAD or PET-OMat) where that lies near the starting structure, and from the starting structure too where the guess goes far. A few collinear magnetic orders are tried wherever a moment survives, and the relaxation keeps the starting symmetry unless such an order lowers it. All this is at 0 K, for perfectly ordered crystals, without zero-point energy, spin–orbit coupling or a Hubbard U.", "caveats": ["Spin–orbit coupling, which is left out, may narrow this gap. In our tests on 186 insulators with lead, pooled over methods from PBE and r²SCAN to hybrids and G₀W₀, it took 0.3 eV off the gap in the median, and up to 1.4."]}, "caution": "Some of these results are doubtful; see the notes after them.", "structure": {"cell": {"a": 8.594, "b": 5.473, "c": 7.089}, "sites": [["Pb", "4c", 0.1792, 0.25, 0.1646], ["S", "4c", 0.0654, 0.25, 0.6846], ["O", "4c", 0.1982, 0.25, 0.5481], ["O", "4c", 0.4119, 0.25, 0.9082], ["O", "8d", 0.0805, 0.0269, 0.8104]], "relaxed_in": "revPBE+D3", "starting_structure": "a measured one from the Crystallography Open Database", "before_relaxation": {"space_group": "Pnma", "cell": {"a": 8.48, "b": 5.398, "c": 6.958}, "sites": [["Pb", "4c", 0.1878, 0.25, 0.1672], ["S", "4c", 0.0638, 0.25, 0.6837], ["O", "4c", 0.1928, 0.25, 0.5474], ["O", "4c", 0.4079, 0.25, 0.9047], ["O", "8d", 0.0809, 0.0253, 0.809]]}}, "values": {"volume_Å3_per_atom": 13.89, "density_g_per_cm3": 6.04, "formation_energy_eV_per_atom": -1.458, "band_gap_eV": 4.1, "least_direct_gap_eV": 4.29, "magnetic_order": "none"}, "measured": ["Measured at an unlisted temperature: a = 8.480 Å, b = 5.398 Å and c = 6.958 Å (Antao, American Mineralogist, 2012; COD 9015524). The relaxed volume is 4.7% larger. In the measured cell, the relaxed fractional coordinates put every atom within 0.08 Å of its measured place."], "notes_on_the_results": {"notes": ["Relaxed PbSO₄: space group Pnma, 24 atoms in the primitive cell, 13.89 Å³ per atom, 6.04 g/cm³", "Neighbours: Pb has 10 O at 2.70 to 3.05 Å [2 more O at 3.33 Å]. S has 4 O (1 at 1.47, 1 at 1.50 and 2 at 1.52 Å). O1 has 1 S at 1.50 Å and 3 Pb (1 at 2.72 and 2 at 3.05 Å). O2 has 1 S at 1.47 Å and 1 Pb at 2.70 Å (S–O–Pb 164°). O3 has 1 S at 1.52 Å and 3 Pb (1 at 2.70, 1 at 2.76 and 1 at 2.92 Å).", "Formation energy: −1.458 eV per atom, from fcc Pb (space group Fm-3m), orthorhombic S₈ (space group Fddd) and O₂ molecules.", "D3's coefficients for Pb aren't steady in this crystal. As its lengths go from 85% to 102%, their change moves D3's energy by 34 meV per atom, by the program s-dftd3. In our tests of HSE06+D3, crystals in which it moved by over 8 meV per atom typically came out 2% larger in volume than in r²SCAN+rVV10, and others 3% smaller. So this cell and its energy may be false.", "Magnetism: no moments survive from a start with parallel spins.", "Band gap (revPBE+D3): 4.10 eV, indirect, from a point near k = (0, 0.25, 0) to the zone-boundary point k = (0, 0.5, 0.5). The least direct gap is 4.29 eV, at the zone-boundary point k = (0, 0.5, 0.5). Spin–orbit coupling, which is left out, may narrow this gap. In our tests on 186 insulators with lead, pooled over methods from PBE and r²SCAN to hybrids and G₀W₀, it took 0.3 eV off the gap in the median, and up to 1.4. Here k is in the reciprocal axes of the conventional cell."], "on_the_method": {"caveats": ["D3's coefficients for Pb aren't steady in this crystal. As its lengths go from 85% to 102%, their change moves D3's energy by 34 meV per atom, by the program s-dftd3. In our tests of HSE06+D3, crystals in which it moved by over 8 meV per atom typically came out 2% larger in volume than in r²SCAN+rVV10, and others 3% smaller. So this cell and its energy may be false.", "D3's coefficients change steeply with this crystal's size, which may have given it a false cell, energy, modulus or magnetic order."]}}, "run_times": {"this_calculation": ["revPBE+D3 single point (24 atoms, 36 k-points, spin-polarised): 44 s on 4 vCPUs (Intel Xeon).", "revPBE+D3 relaxation (24 atoms, 36 k-points, 14 steps): 75 s on 4 vCPUs (AMD EPYC).", "revPBE+D3 relaxation (24 atoms, 120 k-points, 2 steps): 7 s on 16 vCPUs (AMD EPYC).", "revPBE+D3 single point with band energies (24 atoms, 36 k-points, bands at 57 k-points): 12 s on 16 vCPUs (Intel Xeon).", "revPBE+D3 single point with band energies (24 atoms, 36 k-points, bands at 24 k-points): 11 s on 4 vCPUs (AMD EPYC).", "s-dftd3, D3 dispersion energies at several volumes (24 atoms): 1 s on 4 vCPUs (AMD EPYC).", "Together these used 14 vCPU-minutes."]}}